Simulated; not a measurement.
{"formula": "TiCo6Al5", "space_group": "Cmmm", "property": "altermagnetism and spin splitting", "method": {"name": "r²SCAN", "program": "dft", "known_error": "Its classing of a given order agreed with a second analysis for all 137 antiferromagnets in our tests, so it is as sure as the calculated order and structure."}, "notes": ["The remaining notes are on the crystal's structure and ground state.", "r²SCAN puts the magnetic metals Cr, Fe and Co too low in energy beside many of their compounds, so one that has been made can seem unstable, most of all where that element is among its competing phases.", "r²SCAN can give a metal moments that are too large, or that the real one lacks, and can choose the wrong order."], "structure": {"cell": {"a": 4.074, "b": 12.224, "c": 5.634}, "sites": [["Ti", "2a", 0, 0, 0], ["Co", "4l", 0, 0.5, 0.2516], ["Co", "8n", 0, 0.1666, 0.2518], ["Al", "2d", 0, 0, 0.5], ["Al", "4i", 0, 0.3321, 0], ["Al", "4j", 0, 0.3338, 0.5]], "relaxed_in": "r²SCAN", "starting_structure": "a calculated one from the Alexandria database"}, "values": {"is_altermagnet": false, "largest_spin_moment_within_a_sphere_μB": 0.75}, "ground_state": {"method": "r²SCAN", "program": "dft", "energy_above_hull_meV_per_atom": 16, "magnetic_order": "antiferromagnetic"}, "notes_on_the_results": {"notes": ["In the calculated order, spins are opposed in all of the Co2–Co2 pairs at 2.80 Å and in all of the Co1–Co1 pairs at 2.80 Å. An element's sites are numbered as they come in the structure. The real crystal's pattern can be another.", "It isn't an altermagnet, since an inversion takes one spin's atoms to the other's, which makes the two spins' bands the same at every k-point. None of the orders that were searched is one."]}}